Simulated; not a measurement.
{"conductor": "Mo (bcc)", "boundary": "Σ5 (210)[001] symmetric tilt boundary", "disorientation_deg": 36.9, "guest": "Sc", "series": ["The resistance that guests add to the Σ5 (210)[001] symmetric tilt boundary of Mo (bcc)", "The resistance that Sc adds to conductors' grain boundaries"], "method": "Landauer transmission at zero bias between two semi-infinite perfect crystals, from plane-wave PAW DFT in our DFT code, in r²SCAN, PBEsol and LAK (the meta-GGA of Lebeda, Aschebrock and Kümmel), all on one structure. The junction's potential comes from a slab of 277 atoms, with about 15 Å or more of each crystal, k-points that span 38 Å or more, a Gaussian smearing of 0.1 eV and no search for lower electronic states. Each crystal's potential comes from a bulk run of its own. The plane waves fade out smoothly around 450 eV in r²SCAN, 300 eV in PBEsol and 570 eV in LAK. The conductance per area, G, is averaged over the electrons' energies at 300 K, with the atoms at rest, and is summed over 352 inequivalent k-points in r²SCAN, which the program refined. With G₁ and G₂ the perfect crystals' ballistic conductances, the specific resistance is 1/G − (1/G₁ + 1/G₂)/2, a formula that takes the arriving electrons' directions to be randomised. 1 fΩ m² is 10⁻¹⁵ Ω m². Those sizes and methods are of the cell with 1.13 guests per nm². The clean boundary has the same cutoffs, in its own repeat.", "structure_found_by": "The clean boundary is flat, ordered and at 0 K. 8,089 trials on interatomic potentials, ranked by the learned potential PET-MAD, proposed its forms. r²SCAN relaxed the best in a periodic bicrystal, whose boundaries are about 13 Å apart, and this is the lowest that ended soundly, or the simplest that ties with it. It was then set between two perfect crystals at r²SCAN's lattice, which were held at the offset of that bicrystal's grains, and r²SCAN relaxed the 19 Å between them again, in a slab with about 7 Å or more of each. At 1.13 guests per nm², a learned potential proposed the guest's sites, r²SCAN relaxed 7 of them, and the lowest sound one was taken. Every cell was relaxed as a bicrystal with guests at one of its two boundaries, whose grains could part and slide, and then between perfect crystals as the clean one was. The guests are an ordered array, and not a random one. The dilute guest had no moment over 0.1 μB, so no cell has spin.", "tests": "On 15 ordered grain boundaries in 11 conductors, 25 Å of each crystal in the slab changed the resistance by at most 0.5%. Relaxing a region about 10 Å thicker around each of those boundaries changed its resistance by at most 2%. As a second code, SIESTA with TBtrans repeated 200 of our smaller ordered boundaries in PBEsol, on the same structures and by the same formula. Of those, 95 had a guest, and 183 were drawn at random. It gave no result on 2 more. Our DFT code's whole resistance differed from SIESTA's by a median 1.3%, and by at most 20%. In seven null tests, in which the guest was the host's own atom in a shaken supercell, the resistance came within 1.5% of the clean boundary's, and our margin for a real change is twice that. Without the refined run, what the guests add in the main method moved by a median 0.2% of the clean boundary's resistance, and by at most 3%, in 51 cells of 19 cases. A null test at copper's coherent twin was then 3.6% off, so without that run the margin is 7% at a boundary that reflects under a tenth.", "lab_check": "We found no usable measurement of what a known amount of an impurity adds to a boundary's resistance. On elemental metals' clean boundaries this method missed its lab check, as in earlier studies, since real polycrystals resisted up to several times as much.", "the_dilute_site": {"about": "In r²SCAN, PBEsol and RPBE, on r²SCAN's structures, scaled to each method's lattice, at a fixed length and at 0 K. A negative energy favours the boundary over the guest's lowest site in the bulk. In 20 tests, twice the area moved such an energy by about 0.04 eV on average (3 to 6% of the mean size), and by 0.2 eV at most. The lab check above isn't of these energies.", "sort": "in place of Mo", "distance_from_the_boundary's_plane_A": 1.24, "segregation_energy_eV": {"r²SCAN": -0.61, "PBEsol": -0.46, "RPBE": -0.55}}, "by_coverage": [{"guests_per_nm2": 1.13, "guests'_spacing_along_their_rows_and_between_those_A": [7.0, 12.6], "doubts": ["Some of these results are doubtful; see the notes after them."], "results": {"r²SCAN": {"specific_resistance_fOhm_m2": 0.96, "conductance_per_fOhm_m2": 0.5601, "perfect_crystal's_ballistic_conductance_per_fOhm_m2": 1.21, "percent_of_channels_reflected": 53.8, "program's_estimate_of_the_k_sum's_error_in_the_conductance_percent": 0.8}, "PBEsol": {"specific_resistance_fOhm_m2": 0.918, "conductance_per_fOhm_m2": 0.5826, "perfect_crystal's_ballistic_conductance_per_fOhm_m2": 1.25, "percent_of_channels_reflected": 53.5, "program's_estimate_of_the_k_sum's_error_in_the_conductance_percent": 0.8}, "LAK": {"specific_resistance_fOhm_m2": 1.01, "conductance_per_fOhm_m2": 0.5348, "perfect_crystal's_ballistic_conductance_per_fOhm_m2": 1.17, "percent_of_channels_reflected": 54.2, "program's_estimate_of_the_k_sum's_error_in_the_conductance_percent": 0.9}}, "clean_boundary's_specific_resistance_fOhm_m2": {"r²SCAN": 0.946, "PBEsol": 0.907, "LAK": 0.991}, "added_resistance_fOhm_m2": {"r²SCAN": 0.014, "PBEsol": 0.011, "LAK": 0.022}, "added_as_percent_of_the_clean": {"r²SCAN": 2, "PBEsol": 1, "LAK": 2}, "agreement": "The change is within our margin of 3% in every method.", "in_r²SCAN": {"guest's_neighbours_within_1.25_times_its_shortest_bonds_A": {"Mo": [2.84, 2.88, 2.88, 2.88, 3.02, 3.05, 3.05, 3.11, 3.15, 3.16, 3.23, 3.25, 3.26, 3.39, 3.42]}, "widening_over_the_clean_boundary_A": 0.03, "grains'_slide_from_the_start_A": 0.02, "largest_change_in_a_distance_under_3.5_A_from_the_start_A": 0.05, "guest's_Bader_charge_e": 1.47}, "notes_on_the_results": {"doubts": ["In r²SCAN and PBEsol and LAK this cell or the clean one lacks the second, refined self-consistent run, so their difference is less sure."]}}], "the_boundary": {"about": "In r²SCAN, for the clean boundary in the periodic bicrystal. A bond joins atoms within 3.8 Å. An atom is disturbed if its neighbours lie, as a root mean square, over a tenth of the shortest bond from their places in either grain.", "lattice_constants_A": [3.151, 3.151, 3.151], "energy_J_m2": 2.16, "excess_volume_A3_per_A2": 0.24, "repeat's_area_A2": 88.8, "the_boundary's_plane_is": "no mirror or glide plane", "disturbed_atoms_per_nm2": 34.9, "net_bonds_missing_per_nm2": 2.3, "shortest_distances_A": {"bicrystal": {"Mo–Mo": 2.51}, "bulk": {"Mo–Mo": 2.73}}}, "structure_at_1.13_guests_per_nm2": {"guest's_place_among_the_atoms_between_counted_from_0": 47, "repeat_in_the_plane_A": [[12.6031, 0.0, 0.0], [0.0, 7.0453, 0.0]], "lower_crystal": {"fills_the_heights_below_A": 3.377, "vectors_A": [[3.1508, 0.0, 0.0], [0.0, 7.0453, 0.0], [-1.5754, 2.1136, 0.7045]], "atoms_A": [["Mo", 8.684, 7.047, 6.548]]}, "atoms_between_A": [["Mo", 2.384, 5.64, 3.724], ["Mo", 5.535, 5.64, 3.731], ["Mo", 8.682, 5.639, 3.729], ["Mo", 11.834, 5.639, 3.723], ["Mo", 0.808, 0.709, 4.43], ["Mo", 3.962, 0.711, 4.442], ["Mo", 7.108, 0.71, 4.441], ["Mo", 10.256, 0.711, 4.438], ["Mo", 11.832, 2.818, 5.128], ["Mo", 2.387, 2.819, 5.13], ["Mo", 5.537, 2.819, 5.151], ["Mo", 8.679, 2.818, 5.147], ["Mo", 10.253, 4.936, 5.84], ["Mo", 0.809, 4.943, 5.834], ["Mo", 3.965, 4.937, 5.844], ["Mo", 7.108, 4.939, 5.852], ["Mo", 11.828, 0.004, 6.537], ["Mo", 2.392, 0.005, 6.541], ["Mo", 8.678, 0.002, 6.558], ["Mo", 5.539, 0.002, 6.566], ["Mo", 0.809, 2.114, 7.242], ["Mo", 10.251, 2.113, 7.268], ["Mo", 3.967, 2.116, 7.275], ["Mo", 7.108, 2.123, 7.269], ["Mo", 11.832, 4.217, 7.913], ["Mo", 2.388, 4.219, 7.921], ["Mo", 8.677, 4.223, 7.948], ["Mo", 5.54, 4.224, 7.959], ["Mo", 0.809, 6.368, 8.642], ["Mo", 10.256, 6.36, 8.654], ["Mo", 3.964, 6.363, 8.663], ["Mo", 7.107, 6.368, 8.703], ["Mo", 11.842, 1.394, 9.364], ["Mo", 2.374, 1.396, 9.372], ["Mo", 8.699, 1.401, 9.387], ["Mo", 5.516, 1.403, 9.398], ["Mo", 0.8, 3.528, 10.015], ["Mo", 10.283, 3.524, 10.034], ["Mo", 3.936, 3.529, 10.045], ["Mo", 7.112, 3.518, 10.074], ["Mo", 11.849, 5.664, 10.626], ["Mo", 2.357, 5.661, 10.638], ["Mo", 8.792, 5.608, 10.728], ["Mo", 5.433, 5.594, 10.771], ["Mo", 0.822, 0.722, 11.622], ["Mo", 10.236, 0.679, 11.637], ["Mo", 3.981, 0.676, 11.653], ["Sc", 7.088, 0.594, 11.845], ["Mo", 11.851, 2.843, 12.064], ["Mo", 2.344, 2.876, 12.07], ["Mo", 8.741, 2.935, 12.096], ["Mo", 5.485, 2.971, 12.114], ["Mo", 0.723, 5.292, 12.812], ["Mo", 10.806, 5.317, 13.025], ["Mo", 3.2, 5.395, 13.09], ["Mo", 8.323, 5.235, 13.27], ["Mo", 5.677, 5.271, 13.363], ["Mo", 0.788, 2.922, 14.133], ["Mo", 10.216, 2.885, 14.166], ["Mo", 3.954, 2.897, 14.164], ["Mo", 7.075, 2.834, 14.165], ["Mo", 11.846, 0.632, 14.531], ["Mo", 2.305, 0.655, 14.543], ["Mo", 8.718, 0.719, 14.655], ["Mo", 5.439, 0.735, 14.657], ["Mo", 0.777, 5.646, 15.394], ["Mo", 10.193, 5.671, 15.514], ["Mo", 3.938, 5.679, 15.562], ["Mo", 7.074, 5.722, 15.572], ["Mo", 11.796, 3.541, 16.163], ["Mo", 2.359, 3.542, 16.167], ["Mo", 8.633, 3.555, 16.195], ["Mo", 5.517, 3.561, 16.201], ["Mo", 0.771, 1.404, 16.8], ["Mo", 10.225, 1.414, 16.832], ["Mo", 3.924, 1.422, 16.842], ["Mo", 7.076, 1.434, 16.871], ["Mo", 11.806, 6.379, 17.54], ["Mo", 2.338, 6.382, 17.547], ["Mo", 8.653, 6.38, 17.57], ["Mo", 5.499, 6.383, 17.574], ["Mo", 0.772, 4.242, 18.253], ["Mo", 10.228, 4.241, 18.274], ["Mo", 3.92, 4.242, 18.288], ["Mo", 7.075, 4.246, 18.305], ["Mo", 11.806, 2.141, 18.95], ["Mo", 2.343, 2.141, 18.954], ["Mo", 8.655, 2.138, 18.968], ["Mo", 5.497, 2.139, 18.972], ["Mo", 0.771, 0.027, 19.647], ["Mo", 10.233, 0.028, 19.662], ["Mo", 3.916, 0.029, 19.67], ["Mo", 7.077, 0.03, 19.682], ["Mo", 11.804, 4.961, 20.373], ["Mo", 8.656, 4.962, 20.383], ["Mo", 5.496, 4.964, 20.385], ["Mo", 2.344, 4.962, 20.375], ["Mo", 0.773, 2.842, 21.07], ["Mo", 10.231, 2.841, 21.078], ["Mo", 7.075, 2.843, 21.09], ["Mo", 3.919, 2.841, 21.083], ["Mo", 2.345, 0.733, 21.782], ["Mo", 11.804, 0.733, 21.781], ["Mo", 8.653, 0.733, 21.788], ["Mo", 5.498, 0.733, 21.79], ["Mo", 3.922, 5.663, 22.492], ["Mo", 0.773, 5.663, 22.485], ["Mo", 10.228, 5.663, 22.49], ["Mo", 7.075, 5.662, 22.496]], "upper_crystal": {"fills_the_heights_above_A": 22.843, "vectors_A": [[-3.1508, 0.0, 0.0], [0.0, -7.0453, 0.0], [1.5754, -2.1136, 0.7045]], "atoms_A": [["Mo", 10.226, 7.07, 19.672]]}}, "run_times": ["r²SCAN relaxation between two leads, in our DFT code (189 atoms): 23 s on one H200.", "r²SCAN relaxation of a bicrystal and its third vector, in our DFT code, 2 runs (146 atoms): 109 to 273 s each on 32 vCPUs (Intel Xeon).", "r²SCAN relaxation between two leads, in our DFT code (189 atoms): 495 s on 32 vCPUs (AMD EPYC).", "r²SCAN transmission in our DFT code (277 atoms): 541 s on one H100.", "PBEsol transmission in our DFT code, 2 runs (277 atoms): 560 to 624 s each on one H100.", "LAK transmission in our DFT code, 2 runs (277 atoms): 620 to 636 s each on one H100.", "r²SCAN transmission in our DFT code (277 atoms): 12,319 s on 32 vCPUs (Intel Xeon).", "transmission in our DFT code, with no result as it passed its time limit: 36,004 s on 32 vCPUs (Intel Xeon)."]}